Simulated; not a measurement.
{"formula": "NaTi2(AsO4)3", "space_group": "R-3c", "property": "lattice thermal conductivity", "of": {"temperature_K": 300}, "method": {"name": "harmonic phonons by finite displacements in r²SCAN", "program": "Our DFT code for the forces and phonopy 4.13 for the interpolation, with our own scripts for the force constants and sums", "known_error": "In our tests of r²SCAN, 11 of 136 crystals with a measured structure had an imaginary mode, and in 7 crystals whose lowest mode was at 20i to 73i cm⁻¹, VASP's lay within 9 cm⁻¹ of it."}, "notes": ["The remaining notes are on the crystal's structure and ground state.", "In a wide-gap oxide of Ti, V, Nb, Ta, Mo or W, the gap in r²SCAN is typically 0 to 15% below the measured edge of absorption, by our tests."], "caution": "Some of these results are doubtful; see the notes after them.", "structure": {"cell": {"a": 8.889, "c": 22.172}, "sites": [["Na", "6b", 0, 0, 0], ["Ti", "12c", 0, 0, 0.1422], ["As", "18e", 0.2872, 0, 0.25], ["O", "36f", 0.0191, 0.1899, 0.1879], ["O", "36f", 0.0274, 0.1826, 0.9156]], "relaxed_in": "r²SCAN", "starting_structure": "a calculated one from the Materials Project"}, "values": {"conductivity_W_per_m_K": null}, "ground_state": {"method": "r²SCAN", "program": "our DFT code", "energy_above_hull_meV_per_atom": 0, "magnetic_order": "none"}, "notes_on_the_results": {"notes": ["No conductivity was calculated, since the Boltzmann equation needs every phonon to be real.", "There are imaginary modes at 1 of the 4 wavevectors that were calculated. The lowest calculated mode is 22i cm⁻¹ at Γ. It has 100% of its kinetic energy on O, and moves the atoms mostly perpendicular to c. O moves furthest. So the crystal would probably distort at 0 K, unless zero-point motion prevents it. Heat can make such a structure stable, which harmonic phonons can't show."]}, "run_times": {"this_property": ["Our DFT code, r²SCAN single point, 86 runs: from 11 s (36 atoms, 4×4×4 k-mesh) to 95 s (72 atoms, 32 k-points) on 16 vCPUs (AMD EPYC), summing to 80 min.", "Our DFT code, r²SCAN DFPT permittivity and Born charges with their ground state (36 atoms, 25 k-points, further k-points of its own for the field's response): 21 s on 16 vCPUs (AMD EPYC).", "phonopy, phonon spectrum and thermal properties from given force constants (36 atoms): 12 s on 4 vCPUs (AMD EPYC).", "phonopy, phonon density of states from given force constants (36 atoms): 6 s on 4 vCPUs (AMD EPYC).", "Together these used 22 vCPU-hours."]}}